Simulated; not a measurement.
{"material": "amorphous Ta₃₈Ni₂₆B₂₂W₁₄", "nominal_atomic_percent": {"B": 22.0, "Ni": 26.0, "Ta": 38.0, "W": 14.0}, "how_its_cells_were_made": "The learned potential PET-MAD-S 1.6 cooled 6 melts of about 100 atoms (starting temperature 4500 K) at 120 K/ps, with its pressure corrected to DFT's, to 45% of their starting temperature, and then to 300 K in a few ps. VASP, in r²SCAN at one k-point, without spin, then relaxed each glass's atoms and volume at 0 K. So fast a quench leaves more disorder than a real glass has, and the composition may really crystallise or unmix.", "cell": "Number 1 of 6. One cell's values scatter about the glass's.", "atoms_in_the_cell": {"B": 22, "Ni": 26, "Ta": 38, "W": 14}, "structure": {"method": "A learned potential's quench, relaxed in r²SCAN by VASP.", "cubic_cell_side_angstrom": 11.004, "positions_angstrom": {"B": [[3.88, 6.26, 6.38], [10.47, 3.31, 5.07], [4.2, 4.59, 8.7], [1.48, 8.04, 4.78], [9.28, 3.9, 8.86], [4.06, 4.83, 0.77], [3.49, 8.31, 8.87], [10.9, 10.76, 9.57], [6.58, 3.07, 6.87], [7.68, 10.28, 8.22], [1.37, 6.12, 1.0], [10.88, 6.54, 8.46], [7.77, 7.78, 4.21], [1.3, 3.24, 8.24], [7.13, 9.52, 9.67], [6.26, 10.54, 3.81], [1.0, 3.23, 0.9], [2.99, 9.96, 8.18], [8.46, 7.08, 10.75], [7.94, 7.38, 5.83], [7.03, 7.58, 7.28], [0.2, 0.33, 2.4]], "Ni": [[9.32, 0.08, 7.39], [0.27, 9.37, 3.05], [0.86, 4.65, 4.57], [7.9, 8.89, 0.41], [1.4, 7.69, 8.57], [9.15, 5.9, 9.13], [9.29, 7.1, 7.14], [8.76, 5.26, 0.28], [4.36, 0.65, 8.28], [7.15, 7.44, 9.28], [9.1, 3.08, 3.75], [1.05, 9.86, 5.2], [7.63, 3.75, 9.79], [5.21, 2.98, 3.67], [1.85, 0.58, 3.87], [4.02, 9.6, 1.31], [2.57, 1.93, 1.74], [1.63, 8.29, 1.31], [1.93, 10.63, 1.66], [9.54, 2.96, 10.83], [7.0, 1.02, 7.66], [6.05, 0.24, 9.82], [7.01, 3.94, 4.88], [7.15, 2.12, 0.36], [6.72, 6.79, 0.96], [4.95, 9.68, 5.12]], "Ta": [[5.74, 7.16, 5.4], [9.45, 8.77, 9.03], [5.36, 5.33, 2.94], [2.41, 4.45, 2.19], [5.15, 8.42, 10.54], [10.42, 4.62, 1.94], [5.75, 5.19, 10.43], [5.5, 9.45, 7.81], [7.58, 4.1, 2.07], [6.48, 10.86, 1.31], [9.11, 5.58, 4.69], [9.29, 1.51, 1.77], [5.57, 1.34, 5.68], [0.57, 6.82, 3.12], [3.0, 6.15, 4.42], [3.01, 9.07, 3.58], [3.64, 6.99, 1.62], [0.56, 9.96, 7.46], [0.4, 4.62, 10.06], [2.88, 3.31, 10.27], [10.83, 7.21, 10.89], [8.62, 2.38, 6.24], [4.28, 0.53, 3.06], [3.02, 0.13, 6.12], [10.31, 9.83, 0.77], [5.98, 8.41, 2.8], [3.02, 2.86, 4.62], [10.1, 0.5, 4.63], [4.98, 2.76, 1.23], [10.53, 4.5, 7.1], [8.64, 0.41, 10.08], [2.0, 9.54, 10.27], [7.44, 5.13, 7.39], [8.87, 7.13, 2.24], [8.46, 9.86, 3.08], [7.53, 9.78, 5.75], [3.03, 8.26, 6.55], [5.63, 2.71, 8.95]], "W": [[0.54, 2.47, 3.14], [3.32, 2.75, 7.36], [1.86, 0.95, 8.79], [3.82, 0.6, 10.9], [2.93, 6.26, 10.17], [10.44, 1.98, 8.62], [0.57, 1.24, 0.16], [7.29, 1.44, 3.61], [4.94, 6.67, 8.15], [9.9, 8.39, 4.91], [2.3, 5.28, 7.63], [0.84, 2.04, 6.25], [4.89, 4.38, 6.19], [0.57, 6.79, 6.2]]}}, "density": {"method": "The volume that VASP's r²SCAN gave after the learned potential's quench.", "known_error": "Against 31 measured amorphous metals it was 3% high on average, and its root-mean-square error in a change was 9%.", "g_per_cm3": 14.0}, "resistivity": {"method": "Calculated by the Kubo–Greenwood formula, in r²SCAN without spin, by our plane-wave PAW DFT code, at 500 eV on a shifted 3×3×3 mesh. The formula's delta function is broadened to a half-width of 0.1 eV at 1/e of its height. The conductivity is averaged over the axes. The structure is VASP's relaxed one, with no thermal motion, so the temperature enters only by the Fermi function. Spin–orbit coupling, localisation beyond the cell, and a real sample's impurities, voids and surfaces are left out.", "known_error": "It narrowly missed our bar on 93 measured amorphous metals with under 40% of Mn, Fe and Co. It was about 10% low on average, and the root-mean-square error of the logarithm was 26% (32% among films), against 53% for one constant. By a split made afterwards, the 71 that are based on transition metals give 21% against 28%, with 83% of clearly different pairs in the right order, where our bar is 85%. All ten that measure over 300 µΩ cm came out at 0.4 to 0.7 of that. Only one of the 93 held nitrogen, and none was a boride or phosphide of an early transition metal.", "cautions": ["Some of these results are doubtful; see the notes after them."], "at_300_k_microohm_cm": 177.0, "at_other_broadenings_microohm_cm": {"0.05 eV": 195.0, "0.2 eV": 167.0, "0.4 eV": 164.0}, "notes_on_the_results": {"cautions": ["In this cell, the program found no broadening at which the conductivity is level at 300 K.", "Among the checked alloys that were calculated at 100 to 200 µΩ cm, one constant did as well as this method (22%), so a small difference from another such alloy may not be real."]}}, "density_of_states": {"method": "Our sums over the same levels, in r²SCAN without spin, by our plane-wave PAW DFT code, each broadened by exp(−x²/s²) with s = 0.15 eV, and counting both spins.", "known_error": "It wasn't checked against measurements. A measured Sommerfeld coefficient is larger than the bare one, by the electrons' coupling to vibrations and spins.", "at_the_fermi_level_per_ev_and_atom": 0.62}, "run_times": ["r²SCAN ground state and Kubo–Greenwood sums in our DFT code (100 atoms): 226 s on 16 vCPUs (AMD EPYC)."]}